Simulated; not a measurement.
{"formula": "Cs2LiLa(BO3)2", "space_group": "Pbcm", "property": "phonon spectrum", "method": {"name": "harmonic phonons by finite displacements in r²SCAN", "program": "The DFT code for the forces and phonopy 4.13 for the interpolation, with our own scripts for the force constants and sums", "known_error": "In our tests of r²SCAN on insulators without moments, the highest optical frequency at Γ, without any longitudinal shift, was typically 1.3% from the measured one (91 crystals) and the entropy at 298 K 1.2% (62), with nine in ten within about 6 and 4%, but one soft polar mode was 30% too low."}, "notes": ["The force constants are from frozen waves at 8 distinct wavevectors, on a superlattice that is at least 14 Å across.", "The LO–TO splitting is from Born charges and ε∞ found by perturbation theory with r²SCAN.", "The optical frequencies at Γ are without the shift of the longitudinal modes.", "The sums over the modes are given whether or not the crystal survives to each temperature, and leave out anharmonicity and thermal expansion.", "An instability between the calculated wavevectors could be missed, as could a weak one to a uniform strain.", "The Debye temperature is that of a Debye spectrum with the same mean frequency, and can lie far from the usual one, which rests on the sound waves.", "The dispersion's lines are in the reciprocal axes of the conventional cell, and run from Γ up to the wave that doubles the primitive cell. A point with * is interpolated, which is least sure for the lowest branches, and can make a real mode imaginary. At ζ = 0 the longitudinal modes have their shift for that direction. Only the lowest and the highest modes are listed, and … stands for the rest.", "Wavevectors q are in the reciprocal axes of the conventional cell.", "The remaining notes are on the crystal's structure and ground state.", "The gap in r²SCAN is typically 20 to 30% too narrow, by our tests."], "values": {"has_imaginary_modes": false, "highest_frequency_cm-1": 1350, "optical_frequencies_at_gamma_cm-1": [21, 33, 39, 40, 43, 51, 53, 55, 55, 56, 62, 63, 64, 64, 80, 81, 82, 85, 85, 87, 88, 89, 89, 91, 96, 97, 100, 101, 106, 111, 112, 116, 120, 125, 127, 127, 132, 132, 139, 142, 145, 149, 151, 158, 159, 160, 160, 162, 164, 166, 172, 177, 180, 184, 186, 187, 197, 199, 200, 204, 206, 208, 208, 210, 216, 218, 233, 237, 238, 240, 243, 250, 254, 256, 259, 271, 279, 281, 287, 325, 327, 352, 352, 375, 376, 447, 452, 452, 453, 524, 532, 532, 539, 576, 576, 581, 584, 586, 588, 591, 607, 618, 618, 618, 624, 624, 636, 643, 649, 750, 750, 751, 755, 763, 765, 766, 768, 903, 903, 904, 905, 927, 928, 930, 931, 1202, 1202, 1214, 1216, 1240, 1240, 1259, 1267, 1267, 1270, 1274, 1282, 1286, 1286, 1330, 1344], "highest_longitudinal_frequency_at_gamma_cm-1": 1350, "frequencies_at_zone_boundary_cm-1": {"q = (1/2, 0, 0)": [18, 29, 32, 35, 40, 46, 49, 52, 52, 55, 55, 56, 59, 64, 65, 71, 74, 75, 77, 79, 80, 83, 87, 88, 89, 91, 91, 98, 100, 103, 106, 107, 116, 116, 116, 118, 121, 124, 130, 132, 134, 135, 138, 142, 148, 158, 160, 161, 161, 162, 166, 169, 170, 173, 175, 179, 184, 184, 184, 191, 196, 197, 198, 201, 204, 208, 211, 213, 219, 220, 232, 240, 246, 249, 249, 251, 267, 273, 279, 282, 303, 310, 327, 327, 352, 359, 364, 366, 447, 452, 452, 452, 523, 524, 537, 567, 576, 578, 581, 583, 583, 589, 590, 608, 618, 618, 621, 624, 629, 644, 646, 652, 749, 750, 751, 752, 763, 765, 766, 768, 903, 904, 904, 905, 927, 929, 931, 931, 1206, 1208, 1219, 1226, 1241, 1249, 1250, 1261, 1271, 1274, 1276, 1286, 1286, 1315, 1330, 1342], "q = (0, 1/2, 0)": [28, 28, 31, 31, 36, 36, 38, 38, 52, 52, 62, 62, 63, 63, 69, 69, 76, 76, 76, 76, 84, 84, 84, 84, 90, 90, 90, 90, 97, 97, 106, 106, 110, 110, 112, 112, 125, 125, 129, 129, 142, 142, 145, 145, 152, 152, 156, 156, 160, 160, 167, 167, 171, 171, 181, 181, 194, 194, 195, 195, 200, 200, 205, 205, 208, 208, 215, 215, 237, 237, 237, 237, 247, 247, 248, 248, 257, 257, 276, 276, 288, 288, 327, 327, 365, 365, 379, 379, 449, 449, 453, 453, 528, 528, 538, 538, 581, 581, 585, 585, 585, 585, 595, 595, 618, 618, 621, 621, 632, 632, 647, 647, 750, 750, 752, 752, 766, 766, 770, 770, 903, 903, 904, 904, 927, 927, 931, 931, 1202, 1202, 1215, 1215, 1246, 1246, 1267, 1267, 1275, 1275, 1282, 1282, 1287, 1287, 1341, 1341], "q = (1/2, 1/2, 0)": [29, 29, 32, 32, 45, 45, 48, 48, 56, 56, 64, 64, 67, 67, 67, 67, 72, 72, 78, 78, 80, 80, 87, 87, 88, 88, 90, 90, 96, 96, 107, 107, 112, 112, 123, 123, 126, 126, 130, 130, 138, 138, 142, 142, 153, 153, 161, 161, 164, 164, 166, 166, 174, 174, 176, 176, 182, 182, 186, 186, 195, 195, 199, 199, 212, 212, 216, 216, 218, 218, 234, 234, 245, 245, 249, 249, 268, 268, 285, 285, 302, 302, 329, 329, 359, 359, 364, 364, 449, 449, 452, 452, 523, 523, 550, 550, 580, 580, 582, 582, 585, 585, 594, 594, 618, 618, 627, 627, 635, 635, 649, 649, 750, 750, 751, 751, 765, 765, 767, 767, 903, 903, 904, 904, 928, 928, 931, 931, 1207, 1207, 1221, 1221, 1246, 1246, 1255, 1255, 1274, 1274, 1287, 1287, 1292, 1292, 1340, 1340], "q = (0, 0, 1/2)": [31, 31, 32, 32, 37, 37, 38, 38, 49, 49, 59, 59, 63, 63, 66, 66, 70, 70, 77, 77, 85, 85, 87, 87, 92, 92, 96, 96, 97, 97, 107, 107, 110, 110, 114, 114, 131, 131, 136, 136, 142, 142, 144, 144, 150, 150, 154, 154, 164, 164, 166, 166, 167, 167, 177, 177, 188, 188, 195, 195, 200, 200, 209, 209, 213, 213, 216, 216, 230, 230, 234, 234, 252, 252, 256, 256, 265, 265, 279, 279, 295, 295, 296, 296, 352, 352, 374, 374, 458, 458, 480, 480, 529, 529, 531, 531, 576, 576, 582, 582, 587, 587, 596, 596, 618, 618, 624, 624, 634, 634, 643, 643, 751, 751, 756, 756, 765, 765, 767, 767, 903, 903, 905, 905, 929, 929, 929, 929, 1208, 1208, 1208, 1208, 1240, 1240, 1261, 1261, 1267, 1267, 1277, 1277, 1313, 1313, 1335, 1335], "q = (1/2, 0, 1/2)": [34, 34, 39, 39, 43, 43, 44, 44, 54, 54, 55, 55, 67, 67, 67, 67, 73, 73, 77, 77, 82, 82, 86, 86, 97, 97, 100, 100, 107, 107, 110, 110, 111, 111, 117, 117, 127, 127, 132, 132, 143, 143, 144, 144, 146, 146, 152, 152, 160, 160, 165, 165, 169, 169, 178, 178, 187, 187, 189, 189, 191, 191, 205, 205, 211, 211, 213, 213, 223, 223, 240, 240, 250, 250, 258, 258, 279, 279, 284, 284, 285, 285, 313, 313, 354, 354, 365, 365, 458, 458, 462, 462, 528, 528, 538, 538, 575, 575, 583, 583, 583, 583, 596, 596, 621, 621, 629, 629, 636, 636, 646, 646, 751, 751, 751, 751, 764, 764, 767, 767, 903, 903, 904, 904, 929, 929, 930, 930, 1212, 1212, 1218, 1218, 1243, 1243, 1254, 1254, 1273, 1273, 1278, 1278, 1312, 1312, 1330, 1330], "q = (0, 1/2, 1/2)": [34, 34, 34, 34, 44, 44, 44, 44, 56, 56, 56, 56, 69, 69, 69, 69, 77, 77, 77, 77, 85, 85, 85, 85, 91, 91, 91, 91, 99, 99, 99, 99, 110, 110, 110, 110, 137, 137, 137, 137, 141, 141, 141, 141, 147, 147, 147, 147, 167, 167, 167, 167, 174, 174, 174, 174, 190, 190, 190, 190, 207, 207, 207, 207, 215, 215, 215, 215, 233, 233, 233, 233, 253, 253, 253, 253, 270, 270, 270, 270, 297, 297, 297, 297, 367, 367, 367, 367, 466, 466, 466, 466, 529, 529, 529, 529, 582, 582, 582, 582, 589, 589, 589, 589, 620, 620, 620, 620, 639, 639, 639, 639, 752, 752, 752, 752, 768, 768, 768, 768, 904, 904, 904, 904, 929, 929, 929, 929, 1208, 1208, 1208, 1208, 1252, 1252, 1252, 1252, 1274, 1274, 1274, 1274, 1324, 1324, 1324, 1324], "q = (1/2, 1/2, 1/2)": [38, 38, 38, 38, 41, 41, 41, 41, 63, 63, 63, 63, 68, 68, 68, 68, 76, 76, 76, 76, 81, 81, 81, 81, 89, 89, 89, 89, 108, 108, 108, 108, 117, 117, 117, 117, 135, 135, 135, 135, 143, 143, 143, 143, 145, 145, 145, 145, 165, 165, 165, 165, 174, 174, 174, 174, 191, 191, 191, 191, 199, 199, 199, 199, 209, 209, 209, 209, 229, 229, 229, 229, 260, 260, 260, 260, 270, 270, 270, 270, 306, 306, 306, 306, 360, 360, 360, 360, 460, 460, 460, 460, 532, 532, 532, 532, 581, 581, 581, 581, 587, 587, 587, 587, 627, 627, 627, 627, 640, 640, 640, 640, 751, 751, 751, 751, 766, 766, 766, 766, 904, 904, 904, 904, 930, 930, 930, 930, 1214, 1214, 1214, 1214, 1250, 1250, 1250, 1250, 1274, 1274, 1274, 1274, 1323, 1323, 1323, 1323]}, "dispersion_cm-1": {"(ζ, 0, 0)": {"ζ = 0": [0, 0, 0, 21, 33, 39, 40, 43, 51, 53, 55, 55, 62, 63, 64, 64, 64, 80, "…", 1286, 1286, 1315, 1330, 1344], "ζ = 1/4*": [19, 24, 25, 34, 37, 40, 42, 43, 50, 55, 56, 59, 61, 62, 66, "…", 1286, 1286, 1315, 1330, 1343], "ζ = 1/2": [18, 29, 32, 35, 40, 46, 49, 52, 53, 55, 55, 56, 59, 64, 65, "…", 1286, 1286, 1315, 1330, 1342]}, "(0, ζ, 0)": {"ζ = 0": [0, 0, 0, 21, 33, 39, 41, 43, 51, 53, 55, 55, 56, 62, 63, 64, 64, 80, "…", 1283, 1286, 1286, 1330, 1350], "ζ = 1/4*": [16, 18, 25, 34, 37, 38, 38, 41, 46, 50, 55, 57, 59, 63, 67, "…", 1283, 1286, 1287, 1334, 1348], "ζ = 1/2": [28, 28, 31, 31, 36, 36, 38, 38, 52, 52, 62, 62, 63, 63, 69, 69, 76, 76, 76, 76, 84, 84, 84, 84, 90, 90, 90, 90, 97, 97, "…", 1267, 1267, 1275, 1275, 1282, 1282, 1287, 1287, 1341, 1341]}, "(0, 0, ζ)": {"ζ = 0": [0, 0, 0, 21, 34, 39, 40, 43, 51, 53, 55, 55, 56, 62, 63, 64, 64, 80, "…", 1282, 1286, 1324, 1330, 1344], "ζ = 1/4*": [16, 18, 27, 32, 38, 39, 39, 45, 47, 47, 54, 56, 60, 62, 65, "…", 1280, 1296, 1326, 1328, 1341], "ζ = 1/2": [31, 31, 33, 33, 37, 37, 38, 38, 49, 49, 59, 59, 63, 63, 66, 66, 70, 70, 77, 77, 85, 85, 87, 87, 92, 92, 96, 96, 97, 97, "…", 1261, 1261, 1267, 1267, 1277, 1277, 1313, 1313, 1335, 1335]}}, "density_of_states": {"bin_width_cm-1": 100, "percent_of_modes": [20, 23, 14, 4, 3, 8, 6, 6, 0, 6, 0, 0, 9, 2]}, "mean_frequency_cm-1": 425, "mean_frequency_by_element_cm-1": {"Cs": 70, "Li": 442, "La": 133, "B": 893, "O": 433}, "debye_temperature_of_the_mean_frequency_K": 815, "widest_gap_cm-1": 270, "branch_groups": [{"branches": 84, "range_cm-1": [0, 329], "kinetic_energy_percent": {"O": 50, "Cs": 29, "La": 14}}, {"branches": 4, "range_cm-1": [352, 381], "kinetic_energy_percent": {"Li": 74, "O": 21}}, {"branches": 4, "range_cm-1": [447, 499], "kinetic_energy_percent": {"Li": 80, "O": 18}}, {"branches": 12, "range_cm-1": [523, 608], "kinetic_energy_percent": {"O": 65, "Li": 30}}, {"branches": 8, "range_cm-1": [618, 652], "kinetic_energy_percent": {"O": 86}}, {"branches": 4, "range_cm-1": [749, 757], "kinetic_energy_percent": {"B": 81, "O": 18}}, {"branches": 4, "range_cm-1": [763, 771], "kinetic_energy_percent": {"B": 80, "O": 19}}, {"branches": 4, "range_cm-1": [903, 906], "kinetic_energy_percent": {"O": 100}}, {"branches": 4, "range_cm-1": [927, 931], "kinetic_energy_percent": {"O": 97}}, {"branches": 16, "range_cm-1": [1201, 1350], "kinetic_energy_percent": {"B": 73, "O": 26}}], "zero_point_energy_meV_per_atom": 79.0, "vibrational_free_energy_meV_per_atom": {"50 K": 78, "100 K": 75, "200 K": 61, "298 K": 40, "600 K": -59, "1000 K": -243}, "vibrational_entropy_J_per_K_mol_atoms": {"50 K": 3.5, "100 K": 8.9, "200 K": 17.6, "298 K": 24.1, "600 K": 38.1, "1000 K": 49.8}, "isochoric_heat_capacity_J_per_K_mol_atoms": {"50 K": 5.5, "100 K": 10.2, "200 K": 14.9, "298 K": 17.7, "600 K": 21.9, "1000 K": 23.7}, "isochoric_specific_heat_at_298_K_J_per_g_K": 0.402, "mean_on_site_force_constant_N_per_m": {"Cs": 47, "Li": 86, "La": 194, "B": 616, "O": 282}, "rms_displacement_along_one_axis_at_298_K_Å": {"Cs": 0.141, "Li": 0.114, "La": 0.084, "B": 0.098, "O": 0.121}, "rms_displacement_along_one_axis_at_0_K_Å": {"Cs": 0.047, "Li": 0.08, "La": 0.035, "B": 0.056, "O": 0.067}, "rms_displacement_by_axis_at_298_K_Å": {"Cs": {"a": 0.165, "b": 0.113, "c": 0.14}, "Li": {"a": 0.103, "b": 0.128, "c": 0.11}, "La": {"a": 0.079, "b": 0.088, "c": 0.086}, "B": {"a": 0.098, "b": 0.1, "c": 0.096}, "O": {"a": 0.104, "b": 0.128, "c": 0.131}}}, "structure": {"cell": {"a": 7.301, "b": 10.066, "c": 10.416}, "sites": [["Cs", "8e", 0.2253, 0.0763, 0.0533], ["Li", "4d", 0.055, 0.3373, 0.25], ["La", "4d", 0.3561, 0.7253, 0.25], ["B", "4c", 0.8169, 0.25, 0], ["B", "4d", 0.3434, 0.4289, 0.25], ["O", "4c", 0.626, 0.25, 0], ["O", "4d", 0.191, 0.51, 0.25], ["O", "4d", 0.3194, 0.2924, 0.25], ["O", "4d", 0.484, 0.9839, 0.25], ["O", "8e", 0.094, 0.7115, 0.6101]], "relaxed_in": "r²SCAN", "starting_structure": "a measured one from the Crystallography Open Database"}, "ground_state": {"method": "r²SCAN", "program": "dft", "energy_above_hull_meV_per_atom": 0, "magnetic_order": "none"}, "notes_on_the_results": {"notes": ["The zone's boundary is listed only where a wave doubles the cell. The softest mode there has 89% of its kinetic energy on Cs."]}, "run_times": {"this_property": ["r²SCAN single point (48 atoms, 16 k-points): 33 s on 4 vCPUs (AMD EPYC).", "r²SCAN single point, 180 runs: from 10 s (48 atoms, 16 k-points) to 1.7 min (96 atoms, 8 k-points) on 16 vCPUs, summing to 1.7 h.", "r²SCAN DFPT permittivity and Born charges with their ground state (48 atoms, 16 k-points, further k-points of its own for the field's response): 38 s on 16 vCPUs (Intel Xeon).", "phonopy, phonon spectrum and thermal properties from given force constants (48 atoms): 11 s on 4 vCPUs (AMD EPYC).", "phonopy, phonon density of states from given force constants (48 atoms): 4 s on 4 vCPUs (AMD EPYC).", "phonopy, phonon dispersion from given force constants (48 atoms): 3 s on 4 vCPUs (AMD EPYC).", "Together these used 27 vCPU-hours."]}}